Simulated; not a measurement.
{"formula": "Li2Cu2NpS4", "space_group": "C2/m", "property": "relaxed structure and formation energy", "method": {"name": "r²SCAN", "program": "dft", "known_error": "On compounds of Pa to Cm in our tests, with or without rVV10, it missed over 50 measured formation enthalpies by 0.07 to 0.08 eV per atom and 147 volumes by 2.2% on average."}, "notes": ["A learned potential took the relaxation's first steps, and DFT finished it. No distortion of lower symmetry was looked for, except any that an order of spins or orbitals brings, so the crystal may be unstable against one.", "The values with spin–orbit coupling rest on a further run, with no atom moved and the spins started along c. All the others leave it out. With Pa to Cm we haven't tested the coupling's effect on the formation energy against measurement, and it can differ much between functionals and between programs.", "The hull is built from a list of measured and predicted phases of these elements, in the same method. Most of those were relaxed by a learned potential and then loosely by DFT, which in a few left the potential's cell as it was.", "In our tests the cohesive energies of 22 transition metals missed by 0.4 eV per atom on average, and a compound carries its elements' errors in proportion.", "In our tests the cohesive energies of Th to Cm missed by up to 1 eV per atom.", "A label such as S1 counts that element's sites, in the structure's order.", "The formation energy is relative to bcc Li, fcc Cu, α-Np and orthorhombic S₈.", "Our list of phases has no other structure of this formula, so none was compared.", "A partly filled 5f shell has several states in r²SCAN, and a calculation can end in one that is up to 0.1 eV per atom above the lowest, with another gap and another ranking of the magnetic orders.", "The moments on neptunium are the spins alone, without the orbital moment, which opposes the spin and is usually as large or larger. The real moments on neptunium, and their order, may be quite different, or they may vanish.", "Neptunium has no stable isotope, so this crystal is radioactive.", "r²SCAN can choose the wrong magnetic order, or give one to a crystal that really has none."], "structure": {"cell": {"a": 13.848, "b": 3.778, "c": 7.495, "beta": 121.1}, "sites": [["Li", "4i", 0.1436, 0, 0.7265], ["Cu", "4i", 0.3235, 0, 0.6166], ["Np", "2a", 0, 0, 0], ["S", "4i", 0.2261, 0, 0.2509], ["S", "4i", 0.4856, 0, 0.2454]], "relaxed_in": "r²SCAN", "before_relaxation": {"source": "a calculated one from the Alexandria database", "space_group": "C2/m", "cell": {"a": 13.862, "b": 3.769, "c": 7.405, "beta": 120.81}, "sites": [["Li", "4i", 0.1423, 0, 0.7273], ["Cu", "4i", 0.3243, 0, 0.6175], ["Np", "2a", 0, 0, 0], ["S", "4i", 0.2252, 0, 0.2451], ["S", "4i", 0.4847, 0, 0.2449]]}}, "values": {"formation_energy_eV_per_atom": -1.219, "energy_above_hull_meV_per_atom": 6, "cohesive_energy_eV_per_atom": 4.23, "band_gap_eV": 0.77, "gap_is_direct": false, "least_direct_gap_eV": 0.87, "density_g_per_cm3": 5.01, "volume_Å3_per_atom": 18.65, "magnetic_order": "antiferromagnetic", "kind_of_order_is_decided_in_this_method": true, "net_moment_μB_per_formula_unit": 0.0, "formation_energy_with_spin_orbit_eV_per_atom": -1.213, "band_gap_with_spin_orbit_eV": 0.77, "dimensions_of_bonding": 3, "is_polar": false, "nearest_neighbours_Å": {"Cu–S": 2.29, "Li–S": 2.56, "Np–S": 2.69}, "neighbours": {"Li": "4 S (2 at 2.56 and 2 at 2.68 Å) [LiS₄ square, angles 87 to 95°]", "Cu": "4 S (1 at 2.29, 1 at 2.35 and 2 at 2.39 Å), 2 Cu at 2.66 Å, 1 Li at 3.00 Å and 2 Np at 3.25 Å [CuS₄ tetrahedron, angles 104 to 112°]", "Np": "6 S (2 at 2.69 and 4 at 2.71 Å) and 4 Cu at 3.25 Å [NpS₆ octahedron]", "S1": "3 Cu (1 at 2.35 and 2 at 2.39 Å), 2 Li at 2.56 Å and 1 Np at 2.69 Å", "S2": "1 Cu at 2.29 Å, 2 Li at 2.68 Å and 2 Np at 2.71 Å"}, "shortest_distances_of_other_pairs_Å": {"Li–Np": 3.52, "Li–Li": 3.66, "Np–Np": 3.78}, "lowest_mixture_of_other_formulas": [{"formula": "Cu2Np3S7", "space_group": "P6_3", "share_of_atoms": 0.444, "formation_energy_eV_per_atom": -1.512, "structure_is_by_analogy": true}, {"formula": "Li2S", "space_group": "Fm-3m", "share_of_atoms": 0.333, "formation_energy_eV_per_atom": -1.511, "structure_is_from": "the Materials Project"}, {"formula": "Cu3S2", "space_group": "P-42_1m", "share_of_atoms": 0.185, "formation_energy_eV_per_atom": -0.267, "structure_is_by_analogy": true}, {"formula": "Cu", "share_of_atoms": 0.037}], "energy_above_that_mixture_meV_per_atom": 6}, "notes_on_the_results": {"notes": ["Through its 4 S, Li shares edges with 2 Li, 1 Cu and 1 Np, and corners with 6 Cu and 4 Np. Through its 4 S, Cu shares edges with 1 Li, 2 Cu and 2 Np, and corners with 6 Li, 2 Cu (Cu–S–Cu 104°) and 1 Np. Through its 6 S, Np shares edges with 2 Li, 4 Cu and 2 Np, and corners with 8 Li and 2 Cu.", "Its gap is called direct or indirect in the zone of the magnetic cell, which is twice as large as the crystal's primitive cell and folds its bands. r²SCAN puts the filled 5f levels of neptunium too high and the empty ones too low, so the real gap may be much wider than r²SCAN's."]}, "run_times": {"relaxation_and_ground_state": ["The learned potential PET-OMat, first guess at the structure, which DFT may not use (9 atoms): 8 s on 4 vCPUs (Intel Xeon).", "r²SCAN single point, 4 runs (9 atoms): from 31 s (60 k-points, spin-polarised) to 1.8 min (128 k-points, spin-polarised, light settings) on 4 vCPUs, summing to 4.6 min.", "r²SCAN single point, 8 runs (spin-polarised): from 25 s (18 atoms, 64 k-points, light settings) to 2.7 min (18 atoms, 120 k-points) on 16 vCPUs, summing to 7.6 min.", "r²SCAN relaxation, 2 runs (9 atoms, spin-polarised): 82 s (120 k-points, 7 steps) and 1.9 min (240 k-points, 5 steps) on 16 vCPUs.", "r²SCAN single point with band energies, 3 runs (18 atoms, spin-polarised): from 3.6 min (48 k-points, bands at 13 k-points) to 6.6 min (120 k-points, bands at 214 k-points) on 16 vCPUs (Intel Xeon), summing to 14 min.", "r²SCAN+SOC single point with band energies (18 atoms, 48 k-points, bands at 13 k-points): 21 min on 16 vCPUs (Intel Xeon).", "Together these used 13 vCPU-hours."]}}